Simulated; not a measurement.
{"formula": "HgH", "space_group": "Fddd", "property": "band gap", "method": {"name": "HSE06, without phonons or spin–orbit coupling, but for the values that name the coupling", "program": "dft", "known_error": "In our tests HSE06 closed several narrow gaps, of up to 0.3 eV, and an optical one of 0.75 eV. A zero can also be false where the real crystal has a lower symmetry."}, "values": {"band_gap_eV": 0.0, "band_gap_with_spin_orbit_eV": 0.0}, "structure": {"origin_choice": 2, "cell": {"a": 3.23, "b": 5.739, "c": 34.9}, "sites": [["Hg", "16g", 0.125, 0.125, 0.2912], ["H", "16e", 0.5094, 0.125, 0.125]], "relaxed_in": "r²SCAN+rVV10", "starting_structure": "a calculated one from the Alexandria database"}, "ground_state": {"method": "r²SCAN+rVV10", "program": "dft", "energy_above_hull_meV_per_atom": 91, "band_gap_eV": 0.0, "band_gap_with_spin_orbit_eV": 0.0, "magnetic_order": "none"}, "notes_on_the_results": {"notes": ["The valence and conduction bands overlap, by at least 0.34 eV.", "When HSE06 is made self-consistent with spin–orbit coupling, any gap is still under 0.05 eV."]}, "run_times": {"this_property": ["HSE06 single point with band energies (8 atoms, 105 k-points, bands at 4 k-points): 19 s on 16 vCPUs (Intel Xeon).", "HSE06+SOC single point with band energies (8 atoms, 105 k-points, bands at 2 k-points): 82 s on 16 vCPUs (AMD EPYC).", "Together these used 27 vCPU-minutes."]}}